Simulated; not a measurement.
{"formula": "Mg2ZnF6", "space_group": "Pnnm", "property": "effective masses", "method": {"name": "r²SCAN without spin–orbit coupling or phonons, as the bare bands' conductivity masses, averaged over each edge's carriers at 300 K", "program": "The DFT code and BoltzTraP2 26.3.1", "known_error": "We have no test on bands as narrow as its holes', whose masses depend strongly on the functional, and whose real carriers often hop as small polarons, while in our tests the electrons' masses of 12 semiconductors were 8% off HSE06's."}, "notes": ["A carrier's mass is the harmonic mean over directions.", "The distance to the next band is the least at one k-point, among the states within 0.1 eV of the edge.", "Values are capped at 50 mₑ. A heavier mass is only rough, and the interpolation's noise can make it far too light.", "Coordinates of k are in the reciprocal axes of the conventional cell.", "The remaining notes are on the crystal's structure and ground state.", "The gap of a halide in r²SCAN is typically 25 to 35% too narrow, by our tests."], "values": {"electron_mass_mₑ": 0.56, "electron_masses_by_direction_mₑ": {"along b": 0.54, "along c": 0.55, "along a": 0.6}, "electron_density_of_states_mass_mₑ": 0.56, "effective_density_of_conduction_states_at_300_K_per_cm3": 1e+19, "conduction_bottom_at": "Γ", "distance_to_the_next_conduction_band_eV": 1.85, "hole_mass_mₑ": 11, "hole_masses_by_direction_mₑ": {"along b": 5.4, "along a": 15, "along c": "over 50"}, "hole_density_of_states_mass_mₑ": 18, "effective_density_of_valence_states_at_300_K_per_cm3": 2e+21, "valence_top_at": "zone-boundary point k = (0.5, 0, 0.5)", "distance_to_the_next_valence_band_eV": 0.0}, "structure": {"cell": {"a": 4.604, "b": 5.205, "c": 8.642}, "sites": [["Mg", "4e", 0, 0, 0.1838], ["Zn", "2c", 0, 0.5, 0], ["F", "4g", 0.2016, 0.1639, 0], ["F", "8h", 0.2352, 0.6731, 0.1721]], "relaxed_in": "r²SCAN", "starting_structure": "a calculated one from the Alexandria database"}, "ground_state": {"method": "r²SCAN", "program": "dft", "energy_above_hull_meV_per_atom": 45, "magnetic_order": "none"}, "notes_on_the_results": {"notes": ["Holes, whose edge lies at the zone-boundary point k = (0.5, 0, 0.5): 5.38 mₑ along b, 14.6 along a and 100 along c, with a harmonic mean of 11.4. Their density-of-states mass, with all bands and valleys, is 18.3 mₑ. Two bands meet at the edge."]}, "run_times": {"this_property": ["r²SCAN single point with band energies, 5 runs (18 atoms, 48 k-points): from 7 s (bands at 56 k-points) to 13 s (bands at 151 k-points) on 16 vCPUs (AMD EPYC), summing to 54 s.", "r²SCAN single point with band energies (18 atoms, 48 k-points, bands at 1 k-point): 9 s on 4 vCPUs (AMD EPYC).", "BoltzTraP2, band interpolation and Boltzmann transport (18 atoms, 5 bands, 403 irreducible k-points): 6 s on 4 vCPUs (AMD EPYC).", "Together these used 15 vCPU-minutes."]}}